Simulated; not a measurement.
{"formula": "Cu2Ru3O8", "space_group": "C2/m", "property": "surface energy and work function", "of": {"face": "(1 0 0)", "termination": "Cu, with 3 O at 0.93 Å beneath it as cut"}, "method": {"name": "r²SCAN on a slab", "program": "dft", "known_error": "In our r²SCAN tests on four faces of Fe and Ni, work functions were 0.25 to 1.0 eV too low, and Fe's mean surface energy matched measurement; other magnets' are untested."}, "notes": ["The slab was started in the crystal's magnetic order, and no other was tried at the face.", "The surface stress is rough: in our test on one face of a metal, it went from 0.8 to 1.9 N/m with the mesh and the thickness.", "The moments are sizes, for each element's outermost atoms, however deep those lie. Each is within a sphere whose radius is about 0.4 of its atom's shortest bond, so a change in that bond at the face changes the value by that alone.", "The cut breaks 13.6 Cu–O (2.06 to 2.07 Å) bonds per nm², for the two new faces together.", "The slab is bare and stoichiometric. A learned potential (PET-OMat) chose its cut and starting positions, from which r²SCAN relaxed it. A reconstruction may have been missed, and no other thickness was tried.", "The remaining notes are on the crystal's structure and ground state.", "r²SCAN binds monovalent Cu in oxides too weakly against divalent Cu and the metal, by about 0.1 eV for each Cu atom in our test against measurement. So it makes Cu₂O unstable against CuO and Cu, though the real one is stable.", "Without a U, r²SCAN can turn an insulating oxide or halide with moments into a metal.", "r²SCAN can give a metal moments that are too large, or that the real one lacks, and can choose the wrong order."], "caution": "Some of these results are doubtful; see the notes after them.", "structure": {"cell": {"a": 9.773, "b": 5.572, "c": 5.264, "beta": 101}, "sites": [["Cu", "4i", 0.2814, 0, 0.9325], ["Ru", "2a", 0, 0, 0], ["Ru", "4h", 0, 0.2812, 0.5], ["O", "4i", 0.0968, 0, 0.3697], ["O", "4i", 0.3734, 0, 0.6202], ["O", "8j", 0.1186, 0.2421, 0.857]], "relaxed_in": "r²SCAN", "starting_structure": "a calculated one from the Open Quantum Materials Database", "slab": {"atoms": 78, "thickness_A": 14.4, "surface_cell": {"a": 5.57, "b": 10.53, "gamma": 91.3}}}, "values": {"surface_energy_J_per_m2": 0.41, "work_function_eV": 5.49, "tensile_surface_stress_averaged_over_directions_N_per_m": -1.3, "outer_atoms_move_out_from_slab_middle_A": {"Cu": -0.61}, "moment_within_spheres_of_topmost_atoms_μB": {"Cu": 0.05, "Ru": {"least": 0.38, "greatest": 0.97}}, "their_moment_within_spheres_in_the_crystal_μB": {"Cu": 0.48, "Ru": {"least": 0.41, "greatest": 1.04}}}, "ground_state": {"method": "r²SCAN", "program": "dft", "energy_above_hull_meV_per_atom": 109, "magnetic_order": "antiferromagnetic"}, "notes_on_the_results": {"notes": ["Those differ slightly, which adds to the error of any difference between the runs, and can by itself fail a check.", "The slab has a gap of 0.11 eV, at whose middle the Fermi level is taken.", "The remaining notes are on the crystal's structure and ground state.", "In its magnetic order, a distortion strains the crystal by up to 1.4% and shifts atoms by up to 0.04 Å, which is averaged out in the structure that is given.", "The ground state leaves out spin–orbit coupling, which is strong on Ru, and can change or remove the moments, and with them the order and any gap."]}, "run_times": {"this_property": ["The learned potential PET-OMat, first guess at the structure, which DFT may not use (26 atoms): 8 s on 4 vCPUs (AMD EPYC).", "The learned potential PET-OMat, screening and relaxations of candidate slabs, 5 runs: from 16 s (at most 96 atoms) to 5.0 min (at most 135 atoms, 5 faces) on 16 vCPUs, summing to 14 min.", "r²SCAN relaxation in a fixed cell, 2 runs (spin-polarised, cell with vacuum, 8 steps): 7.1 min (78 atoms, 28 k-points) and 8.8 min (104 atoms, 16 k-points) on 16 vCPUs (AMD EPYC).", "r²SCAN single point, 6 runs (spin-polarised): from 97 s (26 atoms, 864 k-points) to 10 min (78 atoms, 40 k-points, cell with vacuum) on 16 vCPUs (AMD EPYC), summing to 33 min.", "r²SCAN single point with band energies, 3 runs (spin-polarised, cell with vacuum): from 8.4 min (78 atoms, 60 k-points, bands at 22 k-points) to 10 min (78 atoms, 40 k-points, bands at 17 k-points) on 16 vCPUs (AMD EPYC), summing to 29 min.", "r²SCAN relaxation in a fixed cell (78 atoms, 24 k-points, spin-polarised, cell with vacuum, 12 steps): 3.3 h on 16 vCPUs (AMD EPYC).", "Together these used 78 vCPU-hours.", "These runs were for 3 cuts of its faces together."]}}